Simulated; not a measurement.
{"formula": "Na2InUBr8", "space_group": "P2/m", "property": "effective masses", "method": {"name": "r²SCAN+U without spin–orbit coupling or phonons, as the bare bands' conductivity masses, averaged over each edge's carriers at 300 K", "program": "The DFT code and BoltzTraP2 26.3.1"}, "notes": ["A carrier's mass is the harmonic mean over directions.", "The distance to the next band is the least at one k-point, among the states within 0.1 eV of the edge.", "A density-of-states mass is that of one band with both spins which would hold as many carriers.", "The moments are held in their order, which a real crystal may have lost at 300 K. Another order, even of nearly the same energy, can halve or double a heavy mass.", "Values are capped at 50 mₑ. A heavier mass is only rough, and the interpolation's noise can make it far too light.", "These masses can depend strongly on the U, and with the same U two codes differed by a quarter in one of our tests. Real carriers in such a crystal may hop as small polarons, which are left out.", "In reality an actinide's 5f bands are much changed by spin–orbit coupling and by correlation, which are left out, so the figures for any edge that is made of them are only a rough guide.", "Coordinates of k are in the reciprocal axes of the conventional cell.", "The remaining notes are on the crystal's structure and ground state.", "The ground state's moments on uranium are the spins alone, without the orbital moments that spin–orbit coupling brings. The real moments on uranium, and their order, may be quite different, or they may vanish.", "The ground state's two gaps alone don't show whether spin–orbit coupling has inverted the bands.", "In our tests on UO₂, CeO₂ and CeF₃, the gap in r²SCAN+U was about 1 to 3 eV too narrow (against the measured gaps in Chen and Kaltsoyannis, J. Phys. Chem. C 126, 11426, 2022; Lukens et al., Chemical Science, 2023; and Itoh et al., Journal of Luminescence, 2009).", "With spin–orbit coupling a gap in r²SCAN+U is usually too narrow, unless the bands are inverted, so it needn't be nearer the real one than the gap without.", "r²SCAN+U can choose the wrong magnetic order, or give one to a crystal that really has none."], "caution": "Some of these results are doubtful; see the notes after them.", "structure": {"cell": {"a": 6.651, "b": 8.572, "c": 6.898, "beta": 93.34}, "sites": [["Na", "2i", 0, 0.2427, 0], ["In", "1g", 0.5, 0, 0.5], ["U", "1h", 0.5, 0.5, 0.5], ["Br", "2m", 0.2624, 0, 0.1812], ["Br", "2n", 0.2384, 0.5, 0.1557], ["Br", "4o", 0.2705, 0.2331, 0.652]], "relaxed_in": "r²SCAN+U (U = 1 eV on uranium)", "starting_structure": "a calculated one from the Alexandria database"}, "values": {"electron_mass_mₑ": 0.67, "electron_masses_by_direction_mₑ": {"along b": 0.48, "at 2° from [101]": 0.57, "along [10−1]": 1.6}, "electron_density_of_states_mass_mₑ": 0.44, "effective_density_of_conduction_states_at_300_K_per_cm3": 7.4e+18, "conduction_bottom_at": "Γ", "distance_to_the_next_conduction_band_of_its_spin_eV": 1.93, "distance_to_the_conduction_bottom_of_the_other_spin_eV": 0.1, "hole_mass_mₑ": "over 50", "hole_masses_by_direction_mₑ": {"along b": 42, "at 16° from [101]": "over 50", "at 18° from [10−1]": "over 50"}, "hole_density_of_states_mass_mₑ": 20, "effective_density_of_valence_states_at_300_K_per_cm3": 2.3e+21, "valence_top_at": "zone-boundary point k = (0.5, 0.5, 0)", "distance_to_the_next_valence_band_of_its_spin_eV": 0.0, "distance_to_the_valence_top_of_the_other_spin_eV": 2.02}, "ground_state": {"method": "r²SCAN+U", "program": "dft", "energy_above_hull_meV_per_atom": 49, "magnetic_order": "ferromagnetic", "kind_of_order_is_decided_in_this_method": false}, "notes_on_the_results": {"notes": ["Holes, whose edge lies at the zone-boundary point k = (0.5, 0.5, 0): 42.0 mₑ along b, 99 at 16° from [101] and 200 at 18° from [10−1], with a harmonic mean of 77. Their density-of-states mass, that of one band with both spins which would hold as many carriers as all their valleys do, is 20.3 mₑ. At the edge's own wavevector, the next band of its spin lies 0.04 eV lower. Among the states within 0.1 eV of the edge, that vertical distance falls to zero. The other spin's edge lies about 2.02 eV lower.", "HSE06 puts the valence top at Γ, so the holes' masses may differ from these.", "The gap of these bands, 0.62 eV, is well under HSE06's, 1.15, so their edges may be other states than the real ones, or have other shapes.", "A check of the slopes at some points suggests that the interpolation makes the holes about 10% too heavy.", "The remaining notes are on the crystal's structure and ground state.", "The crystal's relaxation moved far from the starting structure.", "The magnetic order is undecided, since the lowest states are too close to rank with confidence."], "on_the_method": {"known_error": "We have no test on magnets or on bands as narrow as its holes', whose masses depend strongly on the functional and the U, and whose real carriers often hop as small polarons."}}, "run_times": {"this_property": ["r²SCAN+U single point with band energies, 5 runs (12 atoms, 96 k-points, spin-polarised): from 61 s (bands at 48 k-points) to 94 s (bands at 320 k-points) on 16 vCPUs (Intel Xeon), summing to 6.2 min.", "BoltzTraP2, band interpolation and Boltzmann transport (12 atoms, 5 bands, 464 irreducible k-points): 5 s on 4 vCPUs (AMD EPYC).", "Together these used 1.7 vCPU-hours."]}}